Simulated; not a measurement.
{"formula": "Mg6NiFeO8", "space_group": "Pmmm", "property": "altermagnetism and spin splitting", "method": {"name": "r²SCAN+U (U = 2.4 eV on Ni and 2.5 eV on Fe)", "program": "dft", "known_error": "Its classing of a given order agreed with a second analysis for all 137 antiferromagnets in our tests, so it is as sure as the calculated order and structure."}, "notes": ["In the calculated order, spins are opposed in all of the Fe–Fe pairs at 4.19 Å and in all of the Ni–Ni pairs at 4.19 Å. The real crystal's pattern can be another.", "The remaining notes are on the crystal's structure and ground state.", "In our tests on oxides, the gap in r²SCAN with a U missed measured ones by 0.5 eV on average, and was about as often too wide as too narrow.", "r²SCAN+U can choose the wrong magnetic order, or give one to a crystal that really has none.", "With a U, an order of the d orbitals can distort a crystal far more than it really does."], "caution": "The crystal's structure or ground state is in some doubt; see the notes after the results.", "structure": {"cell": {"a": 4.19, "b": 4.235, "c": 8.469}, "sites": [["Mg", "1a", 0, 0, 0], ["Mg", "1c", 0, 0, 0.5], ["Mg", "2r", 0, 0.5, 0.2456], ["Mg", "2s", 0.5, 0, 0.2488], ["Ni", "1f", 0.5, 0.5, 0], ["Fe", "1h", 0.5, 0.5, 0.5], ["O", "1b", 0.5, 0, 0], ["O", "1d", 0.5, 0, 0.5], ["O", "1e", 0, 0.5, 0], ["O", "1g", 0, 0.5, 0.5], ["O", "2q", 0, 0, 0.2504], ["O", "2t", 0.5, 0.5, 0.2443]], "relaxed_in": "r²SCAN+U (U = 2.4 eV on Ni and 2.5 eV on Fe)", "starting_structure": "a calculated one from the Alexandria database"}, "values": {"is_altermagnet": false, "largest_spin_moment_within_a_sphere_μB": 3.4}, "ground_state": {"method": "r²SCAN+U", "program": "dft", "energy_above_hull_meV_per_atom": 18, "magnetic_order": "antiferromagnetic"}, "notes_on_the_results": {"notes": ["It isn't an altermagnet, since a translation takes one spin's atoms to the other's, which makes the two spins' bands the same at every k-point. None of the orders that were searched is one.", "The remaining notes are on the crystal's structure and ground state.", "The crystal's structure is within 0.1 Å of space group P4/mmm.", "The crystal's relaxation began in space group P4/mmm with 16 atoms in the primitive cell, and didn't keep that symmetry.", "The lowest calculated mixture of competing phases rests on the fitted energy of Ni, with which that metal's compounds are usually off by 0.1 eV for each of its atoms, and seldom by over 0.3. Alloys and other metal-rich compounds of Ni are left out in r²SCAN+U, and one of them might lower the mixture."]}}